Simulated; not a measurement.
{"formula": "BaNbS3", "space_group": "P6_3/mmc", "property": "relaxed structure and formation energy", "method": {"name": "r²SCAN", "program": "dft", "known_error": "On compounds other than oxides and halides in our tests, it missed measured formation enthalpies by 0.06 eV per atom and volumes by 1.6% on average. Its competing phases and elements may have used any of our builds. Put on one zero, their energies agreed within 0.13 meV per atom in nine of ten, but about one magnetic run in fifty ended in another state."}, "notes": ["A learned potential took the relaxation's first steps, and DFT finished it. No distortion of lower symmetry was looked for, except any that an order of spins or orbitals brings, so the crystal may be unstable against one.", "The hull is built from a list of measured and predicted phases of these elements, in the same method. Most of those were relaxed by a learned potential and then loosely by DFT, which in a few left the potential's cell as it was.", "In our tests the cohesive energies of 22 transition metals missed by 0.4 eV per atom on average, and a compound carries its elements' errors in proportion.", "The states at the Fermi level are averaged over about 0.1 eV.", "The formation energy is relative to bcc Ba, bcc Nb and orthorhombic S₈.", "Our list of phases has no other structure of this formula, so none was compared.", "The relaxed crystal is itself among the listed phases, one from the Materials Project."], "structure": {"cell": {"a": 6.924, "c": 5.714}, "sites": [["Ba", "2c", "1/3", "2/3", 0.25], ["Nb", "2a", 0, 0, 0], ["S", "6h", 0.8297, 0.6594, 0.25]], "relaxed_in": "r²SCAN", "before_relaxation": {"source": "a calculated one from the Materials Project", "space_group": "P6_3/mmc", "cell": {"a": 6.953, "c": 5.736}, "sites": [["Ba", "2c", "1/3", "2/3", 0.25], ["Nb", "2a", 0, 0, 0], ["S", "6h", 0.8296, 0.6592, 0.25]]}}, "values": {"formation_energy_eV_per_atom": -1.742, "energy_above_hull_meV_per_atom": 18, "cohesive_energy_eV_per_atom": 5.21, "band_gap_eV": 0.0, "states_at_fermi_level_per_eV_per_atom": 0.27, "unenhanced_sommerfeld_coefficient_mJ_per_K2_per_mol_of_atoms": 0.63, "density_g_per_cm3": 4.57, "volume_Å3_per_atom": 23.72, "magnetic_order": "none", "dimensions_of_bonding": 3, "is_polar": false, "nearest_neighbours_Å": {"Nb–S": 2.49, "Ba–S": 3.46}, "neighbours": {"Ba": "12 S at 3.46 Å [BaS₁₂ anticuboctahedron]", "Nb": "6 S at 2.49 Å and 2 Nb at 2.86 Å [NbS₆ octahedron]", "S": "2 Nb at 2.49 Å (70° apart) and 4 Ba at 3.46 Å"}, "lowest_mixture_of_other_formulas": [{"formula": "Ba3Nb2S8", "space_group": "R-3m", "share_of_atoms": 0.52, "formation_energy_eV_per_atom": -1.771, "structure_is_from": "our own calculations"}, {"formula": "BaNb3S6", "space_group": "P6_3/mcm", "share_of_atoms": 0.4, "formation_energy_eV_per_atom": -1.613, "structure_is_by_analogy": true}, {"formula": "BaS", "space_group": "Fm-3m", "share_of_atoms": 0.08, "formation_energy_eV_per_atom": -2.428, "structure_is_from": "the Materials Project"}], "energy_above_that_mixture_meV_per_atom": 18}, "notes_on_the_results": {"notes": ["Through its 12 S, Ba shares faces with 8 Ba and 6 Nb, and corners with 6 Ba and 6 Nb. Through its 6 S, Nb shares faces with 6 Ba and 2 Nb, and corners with 6 Ba.", "No lower state came from starting with parallel spins. The first, coarse run had moments, which died in the relaxation.", "It has no gap, as the valence and conduction bands overlap, by at least 0.41 eV."]}, "run_times": {"relaxation_and_ground_state": ["The learned potential PET-MAD, first guess at the structure, which DFT may not use (10 atoms): 16 s on 4 vCPUs (AMD EPYC).", "r²SCAN single point, 4 runs (10 atoms): from 3 s (150 k-points, light settings) to 8 s (150 k-points, spin-polarised, light settings) on 4 vCPUs (AMD EPYC 9R45), summing to 23 s.", "r²SCAN single point (10 atoms, 150 k-points, spin-polarised, light settings): 3 s on one H100 GPU.", "r²SCAN relaxation (10 atoms, 252 k-points, spin-polarised, 5 steps): 23 s on 4 vCPUs (Intel Xeon 6975P-C).", "r²SCAN relaxation (10 atoms, 252 k-points, spin-polarised, 5 steps): 10 s on 16 vCPUs (Intel Xeon).", "r²SCAN single point with band energies, 2 runs (10 atoms, 252 k-points): 6 s (bands at 6 k-points) and 41 s (bands at 106 k-points) on 4 vCPUs (Intel Xeon).", "r²SCAN single point with band energies, 2 runs (10 atoms, 252 k-points): 4 s (bands at 12 k-points) and 7 s (bands at 283 k-points) on 16 vCPUs.", "Together these used 13 vCPU-minutes and 3 s of an H100."]}}